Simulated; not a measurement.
{"formula": "UIr3", "space_group": "Pm-3m", "property": "electric field gradients and quadrupole couplings", "method": {"name": "r²SCAN", "program": "dft", "known_error": "These runs use the DFT code's usual PAW data, as the ground state did."}, "notes": ["The gradients are for atoms at rest. Vzz is the tensor's principal value of largest size. A coupling is the size of eQVzz/h, for the isotope's tabulated quadrupole moment Q (Stone, IAEA, INDC(NDS)-0833, 2021).", "Spin–orbit coupling is left out, which can move the gradients at and beside U and Ir. In our tests it moved some heavy elements' by next to nothing, and Bi's in Bi₂Se₃ by over half.", "The gradients are those of the magnetic state, whose order, uneven filling of the orbitals or slight distortion can give a site a gradient or an asymmetry that the structure's symmetry forbids. Where it makes a site's atoms differ, the largest is given. An NQR line leaves out the hyperfine field of that order, which would split it.", "The remaining notes are on the crystal's structure and ground state.", "A partly filled 5f shell has several states in r²SCAN, and a calculation can end in one that is up to 0.1 eV per atom above the lowest, with another gap and another ranking of the magnetic orders. In our tests, r²SCAN's volumes for metals with moments on uranium ran from 4% too small to 7% too large.", "DFT can miss strong correlation in the 5f bands of uranium, so the real states at the Fermi level may be quite different.", "r²SCAN can give a metal moments that are too large, or that the real one lacks, and can choose the wrong order."], "caution": "The crystal's structure or ground state is in some doubt; see the notes after the results.", "values": {"sites": {"U": {"Vzz_1e21_V_per_m2": 0.0}, "Ir": {"Vzz_1e21_V_per_m2": -8.61, "asymmetry": 0.0, "Vzz_axis": "along ⟨100⟩", "isotope": "191Ir", "quadrupole_coupling_size_MHz": 170, "highest_NQR_line_MHz": 85.0}}}, "structure": {"cell": {"a": 4.029}, "sites": [["U", "1a", 0, 0, 0], ["Ir", "3c", 0, 0.5, 0.5]], "relaxed_in": "r²SCAN", "starting_structure": "a measured one from the Crystallography Open Database"}, "ground_state": {"method": "r²SCAN", "program": "dft", "energy_above_hull_meV_per_atom": 0, "magnetic_order": "ferromagnetic", "kind_of_order_is_decided_in_this_method": false}, "notes_on_the_results": {"notes": ["Among the atoms of Ir, Vzz lies along 3 different directions.", "By Löwdin's projections in the DFT code, Ir's d orbitals hold 7.80 electrons, and dxy + dx²−y² − (dxz + dyz)/2 − dz² is 0.00, with z along the axis of Vzz. These counts move charge from anions to cations, so they compare only between sites with like neighbours, and to about 0.03 electron. A positive imbalance makes Vzz more positive, but uneven p orbitals, which aren't counted, often outweigh it.", "The gradient at Ir is less sure than the known error says.", "The remaining notes are on the crystal's structure and ground state.", "The ground state's moments on uranium are the spins alone, without the orbital moments that spin–orbit coupling brings. The real moments on uranium, and their order, may be quite different, and in many such metals they vanish.", "The magnetic order is undecided, since the lowest states are too close to rank with confidence.", "Spin–orbit coupling takes the ground state's largest spin moment from 0.80 to 0.42 μB."]}, "run_times": {"this_property": ["r²SCAN single point with electric field gradients (4 atoms, 16,384 k-points, spin-polarised): 3.4 min on 4 vCPUs (Intel Xeon).", "r²SCAN single point with electric field gradients on a coarser k-mesh as a check (4 atoms, 6,912 k-points, spin-polarised): 67 s on 4 vCPUs (Intel Xeon).", "r²SCAN single point (4 atoms, 3,456 k-points, spin-polarised): 57 s on 4 vCPUs (AMD EPYC).", "Together these used 22 vCPU-minutes."]}}